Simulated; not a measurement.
{"series": "On the (110) face of a rutile dioxide, a metal atom takes 4 OiPr", "what_changes": "the compound", "about": "These values are gathered from the members' own records, and the series may have further members that aren't given here. A pair of members is compared in the methods that have both. The methods disagree on it if two put it in opposite orders, each by more than any stated margin, and it's otherwise too close to tell if one is within that margin. Signs are counted likewise. A percentage is null where the mean size is within the margin. Agreement between methods doesn't show that they're right.", "quantities": [{"quantity": "the energy to take up the last ligand from its acid, in eV", "methods_and_checks": ["A model of a step in thermal atomic layer etching. Materials and reagents are varied systematically, so this pair needn't be a known or workable etch. Each value is the energy of its equation's right side less the left, so a large positive one is a very unfavourable step. What isn't in square brackets is a gas. Each gas is the one written molecule, though some would condense or form dimers, as those of Al and Ga do strongly. Plane-wave PAW DFT, with no zero-point terms. Learned potentials proposed the structures, r²SCAN+rVV10 converged them, and any other method is a single point on those. RPBE has no dispersion term, so can put a state that dispersion binds, as it does a large adsorbed molecule, far too high. This sort missed our check against whether acetylacetone etches oxide powders continuously, a little or not at all, which tests only an order. Over 9 cases, the energy of an atom's whole removal from one flat face in r²SCAN+rVV10 put 7 of 20 like pairs (35%) in the measured order, where the mark was 75% and chance gives 50%. So these energies alone don't tell which oxides an acid etches. No other acid was tested. Split afterwards, 4 of 6 pairs of one valence were right, but only 3 of the other 14. The likely reason is that these energies lack the entropy of the gas that is used up, and so favour a metal that takes more ligands. With two or more ligands on the atom, one search alone can miss a far lower form. "], "members": [{"member": "SnO₂", "note": "[Sn with 3 OiPr, 3 H] + iPrOH → [Sn with 4 OiPr, 4 H]. With 3 OiPr, the Sn atom has moved 5.7 Å from its site, and is already partly removed. With 4 OiPr, the Sn atom has moved 6.2 Å from its site, and is already partly removed. OiPr is isopropoxide. By a learned potential, the surface with 3 OiPr on its Sn atom and 3 H on its O atoms is metastable by about 2.2 eV. Its own record lists a doubt.", "r²SCAN+rVV10": -0.19, "HSE06-D3(BJ)": -0.05, "rev-vdW-DF2": -0.09, "RPBE": 1.06, "ωB97M-V": -0.14}, {"member": "TiO₂", "note": "[Ti with 3 OiPr, 3 H] + iPrOH → [Ti with 4 OiPr, 4 H]. With 3 OiPr, the Ti atom has moved 5.2 Å from its site, and is already partly removed. With 4 OiPr, 1 of the surface's own O has changed site. That state's energy includes this, on which the methods can differ much. With 4 OiPr, the Ti atom has moved 5.4 Å from its site, and is already partly removed. OiPr is isopropoxide. By a learned potential, the surface with 4 OiPr on its Ti atom and 4 H on its O atoms is metastable by about 0.4 eV. Its own record lists a doubt.", "r²SCAN+rVV10": -0.4, "HSE06-D3(BJ)": -0.33, "rev-vdW-DF2": -0.18, "ωB97M-V": -0.45}]}, {"quantity": "the energy for the atom to leave with its ligands, in eV", "methods_and_checks": ["A model of a step in thermal atomic layer etching. Materials and reagents are varied systematically, so this pair needn't be a known or workable etch. Each value is the energy of its equation's right side less the left, so a large positive one is a very unfavourable step. What isn't in square brackets is a gas. Each gas is the one written molecule, though some would condense or form dimers, as those of Al and Ga do strongly. Plane-wave PAW DFT, with no zero-point terms. Learned potentials proposed the structures, r²SCAN+rVV10 converged them, and any other method is a single point on those. RPBE has no dispersion term, so can put a state that dispersion binds, as it does a large adsorbed molecule, far too high. This sort missed our check against whether acetylacetone etches oxide powders continuously, a little or not at all, which tests only an order. Over 9 cases, the energy of an atom's whole removal from one flat face in r²SCAN+rVV10 put 7 of 20 like pairs (35%) in the measured order, where the mark was 75% and chance gives 50%. So these energies alone don't tell which oxides an acid etches. No other acid was tested. Split afterwards, 4 of 6 pairs of one valence were right, but only 3 of the other 14. The likely reason is that these energies lack the entropy of the gas that is used up, and so favour a metal that takes more ligands. With two or more ligands on the atom, one search alone can miss a far lower form. "], "members": [{"member": "SnO₂", "note": "[Sn with 4 OiPr, 4 H] → [vacancy, 4 H] + Sn(OiPr)₄. With 4 OiPr, the Sn atom has moved 6.2 Å from its site, and is already partly removed. By a learned potential, the surface with 4 OiPr on its Sn atom and 4 H on its O atoms is metastable by about 1.5 eV. Its own record lists a doubt.", "r²SCAN+rVV10": 3.92, "HSE06-D3(BJ)": 3.84, "rev-vdW-DF2": 3.14, "RPBE": -0.16, "ωB97M-V": 4.1}, {"member": "TiO₂", "note": "[Ti with 4 OiPr, 4 H] → [vacancy, 4 H] + Ti(OiPr)₄. With 4 OiPr, 1 of the surface's own O has changed site. That state's energy includes this, on which the methods can differ much. With 4 OiPr, the Ti atom has moved 5.4 Å from its site, and is already partly removed. By a learned potential, the surface with 4 OiPr on its Ti atom and 4 H on its O atoms is metastable by about 0.4 eV. Its own record lists a doubt.", "r²SCAN+rVV10": 3.01, "HSE06-D3(BJ)": 3.2, "rev-vdW-DF2": 2.39, "ωB97M-V": 3.2}]}, {"quantity": "the energy of the whole removal from this site, in eV", "methods_and_checks": ["A model of a step in thermal atomic layer etching. Materials and reagents are varied systematically, so this pair needn't be a known or workable etch. Each value is the energy of its equation's right side less the left, so a large positive one is a very unfavourable step. What isn't in square brackets is a gas. Each gas is the one written molecule, though some would condense or form dimers, as those of Al and Ga do strongly. Plane-wave PAW DFT, with no zero-point terms. Learned potentials proposed the structures, r²SCAN+rVV10 converged them, and any other method is a single point on those. RPBE has no dispersion term, so can put a state that dispersion binds, as it does a large adsorbed molecule, far too high. This sort missed our check against whether acetylacetone etches oxide powders continuously, a little or not at all, which tests only an order. Over 9 cases, the energy of an atom's whole removal from one flat face in r²SCAN+rVV10 put 7 of 20 like pairs (35%) in the measured order, where the mark was 75% and chance gives 50%. So these energies alone don't tell which oxides an acid etches. No other acid was tested. Split afterwards, 4 of 6 pairs of one valence were right, but only 3 of the other 14. The likely reason is that these energies lack the entropy of the gas that is used up, and so favour a metal that takes more ligands. With two or more ligands on the atom, one search alone can miss a far lower form. "], "members": [{"member": "SnO₂", "note": "[surface] + 4 iPrOH → [vacancy, 4 H] + Sn(OiPr)₄. Its own record lists a doubt.", "r²SCAN+rVV10": -0.63, "HSE06-D3(BJ)": -0.36, "rev-vdW-DF2": -0.55, "RPBE": 0.0, "ωB97M-V": -0.63}, {"member": "TiO₂", "note": "[surface] + 4 iPrOH → [vacancy, 4 H] + Ti(OiPr)₄. Its own record lists a doubt.", "r²SCAN+rVV10": -1.12, "HSE06-D3(BJ)": -0.81, "rev-vdW-DF2": -1.03, "RPBE": -0.26, "ωB97M-V": -1.1}], "agreement": {"margin": 0.03, "all methods but RPBE": {"on_each_member's_sign": {"agree": 2, "disagree": 0}, "on_each_pair's_order": {"agree": 1, "disagree": 0}}, "all methods": {"on_each_member's_sign": {"agree": 1, "disagree": 0, "too_close_to_tell": 1}, "on_each_pair's_order": {"agree": 1, "disagree": 0}}, "HSE06-D3(BJ) against r²SCAN+rVV10": {"on_each_member's_sign": {"agree": 2, "disagree": 0}, "on_each_pair's_order": {"agree": 1, "disagree": 0}, "mean_difference": 0.29, "mean_absolute_difference_as_percent_of_the_mean_size": 33.1, "mean_absolute_difference_in_changes_between_members_as_percent_of_their_mean_size": 8.2}, "rev-vdW-DF2 against r²SCAN+rVV10": {"on_each_member's_sign": {"agree": 2, "disagree": 0}, "on_each_pair's_order": {"agree": 1, "disagree": 0}, "mean_difference": 0.085, "mean_absolute_difference_as_percent_of_the_mean_size": 9.7, "mean_absolute_difference_in_changes_between_members_as_percent_of_their_mean_size": 2.0}, "ωB97M-V against r²SCAN+rVV10": {"on_each_member's_sign": {"agree": 2, "disagree": 0}, "on_each_pair's_order": {"agree": 1, "disagree": 0}, "mean_difference": 0.01, "mean_absolute_difference_as_percent_of_the_mean_size": 1.1, "mean_absolute_difference_in_changes_between_members_as_percent_of_their_mean_size": 4.1}, "RPBE against r²SCAN+rVV10": {"on_each_member's_sign": {"agree": 1, "disagree": 0, "too_close_to_tell": 1}, "on_each_pair's_order": {"agree": 1, "disagree": 0}, "mean_difference": 0.745, "mean_absolute_difference_as_percent_of_the_mean_size": 85.1, "mean_absolute_difference_in_changes_between_members_as_percent_of_their_mean_size": 46.9}}}, {"quantity": "the energy of the whole removal from the bulk crystal, in eV", "methods_and_checks": ["A model of a step in thermal atomic layer etching. Materials and reagents are varied systematically, so this pair needn't be a known or workable etch. Each value is the energy of its equation's right side less the left, so a large positive one is a very unfavourable step. What isn't in square brackets is a gas. Each gas is the one written molecule, though some would condense or form dimers, as those of Al and Ga do strongly. Plane-wave PAW DFT, with no zero-point terms. Learned potentials proposed the structures, r²SCAN+rVV10 converged them, and any other method is a single point on those. RPBE has no dispersion term, so can put a state that dispersion binds, as it does a large adsorbed molecule, far too high. This sort missed our check against whether acetylacetone etches oxide powders continuously, a little or not at all, which tests only an order. Over 9 cases, the energy of an atom's whole removal from one flat face in r²SCAN+rVV10 put 7 of 20 like pairs (35%) in the measured order, where the mark was 75% and chance gives 50%. So these energies alone don't tell which oxides an acid etches. No other acid was tested. Split afterwards, 4 of 6 pairs of one valence were right, but only 3 of the other 14. The likely reason is that these energies lack the entropy of the gas that is used up, and so favour a metal that takes more ligands. With two or more ligands on the atom, one search alone can miss a far lower form. "], "members": [{"member": "SnO₂", "note": "[Sn's share of the crystal] + 4 iPrOH → Sn(OiPr)₄ + 2 H₂O. Its own record lists a doubt.", "r²SCAN+rVV10": 1.88, "HSE06-D3(BJ)": 1.91, "rev-vdW-DF2": 1.48, "RPBE": 1.17, "ωB97M-V": 1.89}, {"member": "TiO₂", "note": "[Ti's share of the crystal] + 4 iPrOH → Ti(OiPr)₄ + 2 H₂O. Its own record lists a doubt.", "r²SCAN+rVV10": 0.76, "HSE06-D3(BJ)": 0.9, "rev-vdW-DF2": 0.48, "RPBE": 0.17, "ωB97M-V": 0.8}], "agreement": {"margin": 0.03, "all methods but RPBE": {"on_each_member's_sign": {"agree": 2, "disagree": 0}, "on_each_pair's_order": {"agree": 1, "disagree": 0}}, "all methods": {"on_each_member's_sign": {"agree": 2, "disagree": 0}, "on_each_pair's_order": {"agree": 1, "disagree": 0}}, "HSE06-D3(BJ) against r²SCAN+rVV10": {"on_each_member's_sign": {"agree": 2, "disagree": 0}, "on_each_pair's_order": {"agree": 1, "disagree": 0}, "mean_difference": 0.085, "mean_absolute_difference_as_percent_of_the_mean_size": 6.4, "mean_absolute_difference_in_changes_between_members_as_percent_of_their_mean_size": 9.8}, "rev-vdW-DF2 against r²SCAN+rVV10": {"on_each_member's_sign": {"agree": 2, "disagree": 0}, "on_each_pair's_order": {"agree": 1, "disagree": 0}, "mean_difference": -0.34, "mean_absolute_difference_as_percent_of_the_mean_size": 25.8, "mean_absolute_difference_in_changes_between_members_as_percent_of_their_mean_size": 10.7}, "ωB97M-V against r²SCAN+rVV10": {"on_each_member's_sign": {"agree": 2, "disagree": 0}, "on_each_pair's_order": {"agree": 1, "disagree": 0}, "mean_difference": 0.025, "mean_absolute_difference_as_percent_of_the_mean_size": 1.9, "mean_absolute_difference_in_changes_between_members_as_percent_of_their_mean_size": 2.7}, "RPBE against r²SCAN+rVV10": {"on_each_member's_sign": {"agree": 2, "disagree": 0}, "on_each_pair's_order": {"agree": 1, "disagree": 0}, "mean_difference": -0.65, "mean_absolute_difference_as_percent_of_the_mean_size": 49.2, "mean_absolute_difference_in_changes_between_members_as_percent_of_their_mean_size": 10.7}}}]}